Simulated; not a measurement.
{"formula": "VN", "space_group": "I4_1md", "property": "elastic stiffness", "method": {"name": "r²SCAN, from the stresses under strains of about 1% with the atoms relaxed, at 0 K", "program": "dft", "known_error": "In our tests of r²SCAN on semiconductors and insulators without moments, the bulk modulus was typically 6% from the measured one (167 crystals), and the shear modulus 4%, mostly too high (57)."}, "notes": ["The constants are the independent ones, in Voigt's notation, with x along a and y in the plane of a and b.", "The first three moduli are a polycrystal's, as Hill's means of Reuss's and Voigt's bounds, and they give the sound speeds and the Debye temperature. The hydrostatic bulk modulus is a single crystal's, in the limit of zero pressure. The minimum conductivity is Cahill's estimate of what vibrations alone would carry in the same solid fully disordered, at high temperature, and isn't the crystal's.", "An elastically stable crystal can still have unstable vibrations."], "caution": "The crystal's structure or ground state is in some doubt; see the notes after the results.", "values": {"bulk_modulus_GPa": 357, "shear_modulus_GPa": 290, "young_modulus_GPa": 685, "poisson_ratio": 0.18, "elastically_stable": true, "elastic_constants_GPa": {"C11": 835, "C12": 139, "C13": 145, "C33": 699, "C44": 258, "C66": 299}, "density_g_per_cm3": 6.36, "hydrostatic_bulk_modulus_GPa": 356, "bulk_modulus_bounds_GPa": [356, 358], "shear_modulus_bounds_GPa": [288, 292], "universal_anisotropy_index": 0.07, "bulk_over_shear_modulus": 1.23, "young_moduli_along_x_y_z_GPa": [790, 790, 656], "linear_compressibilities_along_x_y_z_per_TPa": [0.87, 0.87, 1.07], "longitudinal_sound_speed_km_per_s": 10.8, "transverse_sound_speed_km_per_s": 6.75, "mean_sound_speed_km_per_s": 7.44, "debye_temperature_K": 1087, "minimum_lattice_thermal_conductivity_W_per_m_K": 3.3}, "measured": ["Measured on VN (B1, Fm-3m): Debye temperature 420 K (calorimetric, computed per mole of metal atoms, not per mole of all atoms, low-temperature specific heat).", "Measured on VN (NaCl type, Fm-3m): Debye temperature 527 K (298 K, diffraction, X-ray Debye-Waller factors).", "Measured on VN (Fm-3m): Poisson's ratio 0.256 (film, VRH average of measured elastic constants).", "Measured on VN (cubic, Fm-3m): Young's modulus 380 GPa (298 K).", "Measured on VN (NaCl type, Fm-3m): Young's modulus 357 GPa.", "Measured on VN (B1, Fm-3m): bulk modulus 268 GPa (film on MgO substrate, may not reflect bulk value).", "Measured on VN (Fm-3m): bulk modulus 267.7 GPa (film, from elastic constants measured by line-focus acoustic microscopy).", "Measured on VN (B1 rock-salt, Fm-3m): density 6.102 g/cm³ (calculated from X-ray lattice constant).", "Measured on VN (NaCl type, Fm-3m): density 6.102 g/cm³ (X-ray density).", "Measured on VN (Fm-3m): density 6.13 g/cm³ (298 K).", "Measured on VN (Fm-3m): shear modulus 159 GPa (isotropic average)."], "structure": {"cell": {"a": 2.672, "c": 9.495}, "sites": [["V", "4a", 0, 0, 0], ["N", "4a", 0, 0, 0.4177]], "relaxed_in": "r²SCAN", "starting_structure": "a guess, made by putting other elements into a known structure and scaling its cell"}, "ground_state": {"method": "r²SCAN", "program": "dft", "energy_above_hull_meV_per_atom": 26, "magnetic_order": "none"}, "notes_on_the_results": {"notes": ["The remaining notes are on the crystal's structure and ground state.", "The crystal lies 26 meV per atom above another structure of this formula, one from the Materials Project in space group P-6m2.", "In r²SCAN, a gap as narrow as this crystal's is often half the real one, or less."]}, "run_times": {"this_property": ["r²SCAN relaxation in a fixed cell for the elastic constants, 4 runs (4 atoms, 27×27×27 k-mesh): from 28 s (1 step) to 3.8 min (5 steps) on 16 vCPUs (AMD EPYC), summing to 7.9 min."]}}